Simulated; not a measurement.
{"formula": "C22H24Eu2O16", "space_group": "P-1", "property": "Mössbauer parameters", "of": {"nucleus": "151Eu"}, "method": {"name": "r²SCAN+rVV10", "program": "dft", "known_error": "In our tests its isomer shifts missed 26 measured ones by 1.3 mm/s on average, of a range of 14."}, "notes": ["The parameters are for atoms at rest. Velocities are for the γ ray of 21.54 keV. The coupling is eQVzz, for the ground level's tabulated quadrupole moment Q of +903 mb (Stone, IAEA, INDC(NDS)-0833, 2021).", "The isomer shift is against EuF₃, from the density at the nucleus by a straight line that is fitted to the measured shifts of 26 sites. It spreads the shifts of Eu(II) about half as widely again as they are measured. For Eu(III) it has held only in oxides and a fluoride. Beside Cl and Br, r²SCAN left that ion partly divalent, and its shift 4 mm/s too low. We haven't compared this nucleus's calculated couplings with measured ones.", "Spin–orbit coupling is left out, which can move the gradients at and beside Eu. In our tests it moved some heavy elements' by next to nothing, and Bi's in Bi₂Se₃ by over half.", "The gradients are those of the magnetic state, whose order, uneven filling of the orbitals or slight distortion can give a site a gradient or an asymmetry that the structure's symmetry forbids.", "The line was fitted to shifts from −13.6 to +0.8 mm/s, so one outside that range may be further off.", "The remaining notes are on the crystal's structure and ground state.", "r²SCAN puts Eu's filled 4f levels too high, which narrows the gap of a compound of divalent Eu or closes it, and its volume can be 5% too small. It also binds trivalent Eu too weakly, by about 0.6 eV for each Eu atom beyond its usual error, in our test against measurement.", "Beside the open 4f shell of trivalent Ce, Eu or Yb, the gap in r²SCAN+rVV10 usually opens at the 4f levels, and was 4 to 8 times too narrow in our tests on five oxides.", "r²SCAN+rVV10 can choose the wrong magnetic order, or give one to a crystal that really has none."], "caution": "The crystal's structure or ground state is in some doubt; see the notes after the results.", "values": {"sites": {"Eu": {"isomer_shift_mm_per_s": 1.1, "quadrupole_coupling_mm_per_s": null}}}, "structure": {"cell": {"a": 6.777, "b": 9.858, "c": 10.57, "alpha": 90.91, "beta": 110.65, "gamma": 108.13}, "sites": [["Eu", "2i", 0.246, 0.4091, 0.0802], ["H", "2i", -0.0061, 0.6499, 0.6756], ["H", "2i", 0.1204, 0.8825, 1.0114], ["H", "2i", 0.1175, 0.8672, 0.3467], ["H", "2i", 0.1411, 0.4143, 0.5838], ["H", "2i", 0.1346, 0.6041, 0.4301], ["H", "2i", 0.2373, 0.7662, 0.0447], ["H", "2i", 0.187, 0.8421, 0.5895], ["H", "2i", 0.2721, 0.6726, 0.6849], ["H", "2i", 0.0915, 0.1436, 0.87], ["H", "2i", 0.3306, 0.252, 0.8752], ["H", "2i", 0.4272, 0.3257, 0.4531], ["H", "2i", 0.3847, 0.0576, 0.7655], ["C", "2i", 0.0219, 0.472, 0.569], ["C", "2i", 0.1172, 0.5964, 0.6869], ["C", "2i", 0.2333, 0.1134, 0.2385], ["C", "2i", 0.1748, 0.5451, 0.8238], ["C", "2i", 0.2, 0.9618, 0.4236], ["C", "2i", 0.2679, 0.0979, 0.3846], ["C", "2i", 0.2406, 0.9477, 0.56], ["C", "2i", 0.3747, 0.2197, 0.4829], ["C", "2i", 0.3501, 0.0687, 0.6586], ["C", "2i", 0.4169, 0.2053, 0.6201], ["C", "2i", 0.4658, 0.6643, 0.2762], ["O", "2i", 0.1206, 0.0053, 0.1489], ["O", "2i", 0.0295, 0.5046, 0.8782], ["O", "2i", 0.116, 0.7892, -0.0245], ["O", "2i", 0.1956, 0.2442, 0.8928], ["O", "2i", 0.3257, 0.2378, 0.214], ["O", "2i", 0.3667, 0.5376, 0.8859], ["O", "2i", 0.4171, 0.6784, 0.1492], ["O", "2i", 0.4175, 0.541, 0.3116]], "relaxed_in": "r²SCAN+rVV10", "starting_structure": "a measured one from the Crystallography Open Database"}, "ground_state": {"method": "r²SCAN+rVV10", "program": "dft", "energy_above_hull_meV_per_atom": 112, "magnetic_order": "ferromagnetic", "kind_of_order_is_decided_in_this_method": false}, "notes_on_the_results": {"notes": ["At Eu the calculation gives a quadrupole coupling eQVzz of +9.80 mm/s, from Vzz = +7.80 at 55° to its shortest bond (to O) and η = 0.92, with Vzz in 10²¹ V/m².", "No quadrupole coupling is given as a value, since the f shell isn't half full, and this calculation can't be relied on for which of its orbitals are filled.", "No hyperfine field is given, since in our tests at Eu and Gd its contact part was 3 to 8 times the whole measured field.", "The remaining notes are on the crystal's structure and ground state.", "The crystal's relaxation moved far from the starting structure.", "Its Eu has a moment of about 6 μB, which marks it as trivalent, or nearly so. The real trivalent ion has no moment in its ground state, since its orbital moment, which is left out here, cancels its spin. r²SCAN+rVV10 also puts its one empty majority-spin 4f level at or just above the Fermi level, which closes any real gap or makes it far too narrow.", "The magnetic order is undecided, since the lowest states are too close to rank with confidence."]}, "run_times": {"this_property": ["r²SCAN+rVV10 single point with electric field gradients (64 atoms, 80 k-points, spin-polarised): 4.0 min on 16 vCPUs (AMD EPYC)."]}}